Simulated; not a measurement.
{"property": "capture of carriers at a defect's level", "host": "zinc-blende GaAs", "formula": "GaAs", "space_group": "F-43m", "defect": "As on a site of Ga next to Cu on a site of Ga", "symbol": "As_Ga–Cu_Ga", "level": "(+1/0)", "series": ["Capture at the levels of As_Ga–Cu_Ga in zinc-blende GaAs", "Capture at the (+1/0) level of As_Ga in zinc-blende GaAs, alone and with a neighbouring defect", "Capture at the (+1/0) level of Cu_Ga in zinc-blende GaAs, alone and with a neighbouring defect"], "method": "Every value is calculated by DFT, and not measured, in our plane-wave PAW DFT code. Each is under its method's name: the screened hybrid HSE06; DD-r²SCAN, which is r²SCAN with a share of 1/ε∞ = 0.086 of unscreened exact exchange; the middle-range hybrid HISS; or plain r²SCAN, whose gap is too narrow. The cell has 216 sites, on r²SCAN's lattice, with one mean-value k-point and smooth cutoffs centred on 360 eV (HSE06 and HISS) and 450 eV (DD-r²SCAN and r²SCAN). The defect's runs and the band edges take large frozen cores for As. Each charge's start came from a search of many sites, shapes and spins in r²SCAN and HSE06, on an earlier build. HSE06 relaxed those starts. To find two states that a downhill path joins, one charge's structure is then given the other charge and relaxed. Each method relaxed both states at those spins, and followed each along the line through the minima, with closed shells kept unpolarised. Lower electronic states were searched for at both minima's structures, and not at the other points. The points take a looser SCF tolerance than the default, which moved a test's energy by under 0.2 meV. Where the carrier leaves its orbital on the defect, the difference of the two curves is extended as a straight line. Levels have Kumagai and Oba's correction (Phys. Rev. B 89, 195205), and count from that method's own band edges. The ions beyond the cell are added, as a second vibration that a point charge displaces, to the relaxation energies, Huang–Rhys factors, light, barriers and cross-sections. Cross-sections follow Alkauskas, Yan and Van de Walle (Phys. Rev. B 90, 075202), on each method's anharmonic curves. All take HSE06's electron–phonon coupling with the bands within 26 meV of the edge, uncorrected for the cell's charge, and a point charge's Sommerfeld factor at HSE06's harmonic mean mass. That analysis is by our own code. There is no spin–orbit coupling, dispersion term, vibrational entropy or narrowing of the gap by vibrations.", "lab_check": {"result": "This kind missed most of the marks that were set before it was compared with measurements. Only its levels passed. The figures are HSE06's, mostly for Si, Ge and GaN, and no gate oxide or silicon nitride was checked.", "levels": "Passed in HSE06 and DD-r²SCAN, and missed in the other two. 55 of 57 were found, and missed by 0.13 eV on average (10% of the gap), and by up to 0.67. DD-r²SCAN's missed by 0.13, HISS's by 0.18 and r²SCAN's by 0.28. Differences within a host missed by 0.14 eV, which is 90% of their mean size, though those over 0.2 eV had the right sign in 93% of pairs. The only three in oxides (Ga₂O₃ and ZnO) were all about 0.4 eV too shallow (34 to 71% of their depth). HSE06's gaps of GaN and AlN are 8% too narrow, and the other hybrids' 5 to 16% too wide. Oxides' gaps may be further off.", "relaxation_energies": "Missed. 20 were too large by 0.17 eV on average (53% of the measured mean), as an offset and not a factor, and the other hybrids' were larger still. In GaN about 0.07 eV of that comes from how the measured ones are defined. Changes within a host were good to 28%, and those over 0.1 eV had the right sign in 96% of pairs. Ten phonon energies were 37% too low, largely as they leave out the ions beyond the cell.", "light": "Missed. All 16 energies were too low, by 0.45 eV on average (17%; DD-r²SCAN's missed by 12% and HISS's by 11%) and by up to 1.3 in ZnO, though changes over 0.2 eV within a host all had the right sign. Ten widths in GaN were within 11% on average, but their order was unreliable.", "cross_sections": "Missed badly. 30 of 44 got a value. The 16 that release under three times their relaxation energy were off by a median factor of 10, and by up to 10⁵. The other 14 were off by a median factor of about 6,000, and by up to 10¹⁰ or more, nearly all too low, as were all 7 at attractive centres.", "barriers": "Missed. The cross-sections' own had a value for only 11, which missed by 0.02 eV on average, or as much as their size. Of the 16 classical barriers on the curves, 8 were under 0.1 eV, and the rest were 0.12 to 2.3 eV. So a high barrier or a small cross-section here doesn't show that the real capture is slow."}, "known_error": "A random sample, of 69 levels of 25 defects, was repeated in HSE06 in a cell about twice as large, at one k-point. In gaps over 2 eV the levels moved by 0.3% of the gap on average, the relaxation energies by 1.5% of their mean and the barriers by 5% of theirs. In narrower gaps those were 1.3%, 7% and 27%, the last mostly in a few cases. Cross-sections typically moved under twofold, but at worst by over 10⁵ (in Ge). By the later, fuller set of those repeats, about one in nine distances between the minima, and one in seven Huang–Rhys factors, moved by 10% or more. Searching 26 crossings in all coordinates changed their barriers by about 20% of their mean, and lowered 5 by over 0.1 eV. In a small cell, VASP's HSE06 repeated 172 sums of the two relaxation energies to 0.3% of their mean in the wider gaps, and to 0.5% in the narrower. In one more it ended in another electronic state, and was 55% higher. A barrier that rests on an extended curve is rough. Searching 61 defects again, with three times the random moves, found a lower state at 7 of their 183 stable charges (4%).", "definitions": "Q is the mass-weighted distance along the straight line from the higher charge's minimum (x = 0) to the lower's (x = 1). A charge's relaxation energy is its energy at the other's structure above its own minimum. Its phonon energy is from the cell's curvature along Q about that minimum, and its Huang–Rhys factor counts the phonons in its relaxation. A barrier on the curves is the least classical energy at which the two states meet, with the carrier at its band's edge. Tunnelling or a crossing off the line can make a real activation energy far lower, and a repulsive centre's field adds to it. Marcus's is (released − λ)²/4λ, for the mean relaxation energy λ, where the two are within twofold. A capture is inverted if it releases more than the final charge's relaxation energy. Light's energies are vertical ones, between the level and that band's edge. They're given where they lie in the gap and both charges keep the carrier on the defect, and don't show that it glows. A width is at half height, for a Gaussian. It takes one vibration along the line for all those in the cell, and so is narrower than they would give wherever soft and stiff ones both take part. A cross-section is for direct capture by many phonons alone, into one final structure, and is the coefficient over √(3kT/m), with the density-of-states mass. It leaves out capture through excited or hydrogen-like states, other vibrations, Auger capture and light, so a real one can be far larger. The carrier is taken to be in its band, though many oxides trap holes by themselves. A host's atom between the sites, with an empty site beside it, has sometimes just swung aside by about 1 Å, with its bonds whole. A small v is a vacancy.", "notes_with_values_in_HSE06_unless_they_name_another_method": ["Some of these results are doubtful; see the notes after them."], "band_gap_eV": {"HSE06": 1.35, "DD-r²SCAN": 1.35, "HISS": 1.72, "r²SCAN": 0.96}, "level_above_valence_band_eV": {"HSE06": 0.08, "DD-r²SCAN": 0.14, "HISS": 0.13, "r²SCAN": 0.03}, "distance_between_the_minima_u½Å": {"HSE06": 1.81, "DD-r²SCAN": 1.59, "HISS": 1.93, "r²SCAN": 1.33}, "longest_move_of_an_atom_Å": {"HSE06": 0.06, "DD-r²SCAN": 0.06, "HISS": 0.07, "r²SCAN": 0.05}, "part_of_each_relaxation_energy_from_ions_beyond_the_cell_eV": 0.01, "states": [{"charge": 1, "net_spin_μB": 1, "structure_in_HSE06": "One As lies on a 4-fold site of Ga, with 4 As at 2.47 to 2.48 Å. One Cu lies on a 4-fold site of Ga, with 4 As at 2.37 to 2.38 Å. Those two atoms are 3.99 Å apart.", "relaxation_energy_eV": {"HSE06": 0.08, "DD-r²SCAN": 0.07, "HISS": 0.1, "r²SCAN": 0.05}, "phonon_energy_meV": {"HSE06": 13, "DD-r²SCAN": 13, "HISS": 14, "r²SCAN": 13}, "Huang_Rhys_factor": {"HSE06": 5.2, "DD-r²SCAN": 4.4, "HISS": 6.4, "r²SCAN": 3.2}}, {"charge": 0, "net_spin_μB": 0, "structure_in_HSE06": "One As lies on a 4-fold site of Ga, with 4 As at 2.47 to 2.48 Å. One Cu lies on a 4-fold site of Ga, with 4 As at 2.35 to 2.37 Å. Those two atoms are 3.98 Å apart.", "relaxation_energy_eV": {"HSE06": 0.09, "DD-r²SCAN": 0.08, "HISS": 0.12, "r²SCAN": 0.06}, "phonon_energy_meV": {"HSE06": 14, "DD-r²SCAN": 15, "HISS": 15, "r²SCAN": 14}, "Huang_Rhys_factor": {"HSE06": 5.9, "DD-r²SCAN": 4.8, "HISS": 7.1, "r²SCAN": 3.4}}], "electron_capture": {"reaction": "As_Ga–Cu_Ga(+1) + e⁻ → As_Ga–Cu_Ga(0)", "centre": "attractive", "energy_released_eV": {"HSE06": 1.27, "DD-r²SCAN": 1.21, "HISS": 1.59, "r²SCAN": 0.93}, "barrier_rests_on_an_extended_curve_in": "HSE06, DD-r²SCAN and r²SCAN", "barrier_on_the_curves_eV": {"HSE06": "over 2.5", "DD-r²SCAN": "over 2.5", "HISS": "over 2.5", "r²SCAN": 1.97}, "Marcus's_barrier_eV": {"HSE06": "over 2.5", "DD-r²SCAN": "over 2.5", "HISS": "over 2.5", "r²SCAN": "over 2.5"}, "emitted_light_eV": {"HSE06": 1.18, "DD-r²SCAN": 1.13, "HISS": 1.47, "r²SCAN": 0.87}, "its_width_at_0_K_eV": {"HSE06": 0.1, "DD-r²SCAN": 0.09, "HISS": 0.11, "r²SCAN": 0.08}, "absorbed_light_that_frees_the_carrier_eV": {"HSE06": 1.35, "DD-r²SCAN": 1.27, "HISS": 1.69}, "doubts_on_the_cross_section": "In HSE06 the capture releases over three times its relaxation energy, where one vibration gives far too little, and other routes usually take over. The coupling along the line is very weak, as it is where symmetry forbids it, so other vibrations, or a band just past the edge, may carry the capture. The coupling is that of one of several orbitals of nearly the same energy, so the carrier's own may differ. An attractive centre often captures much faster through its hydrogen-like states.", "direct_multiphonon_cross_section_at_300_K_cm²": {"HSE06": "under 1e-24", "DD-r²SCAN": "under 1e-24", "HISS": "under 1e-24", "r²SCAN": "under 1e-24"}, "in_HSE06": {"coupling_eV_per_u½Å": 0.0, "coupling_taken_at": "As_Ga–Cu_Ga(0)", "Sommerfeld_factor_at_300_K": 3.2}}, "hole_capture": {"reaction": "As_Ga–Cu_Ga(0) + h⁺ → As_Ga–Cu_Ga(+1)", "centre": "neutral", "energy_released_eV": {"HSE06": 0.08, "DD-r²SCAN": 0.14, "HISS": 0.13, "r²SCAN": 0.03}, "barrier_rests_on_an_extended_curve_in": "DD-r²SCAN and HISS", "barrier_on_the_curves_eV": {"HSE06": 0.0, "DD-r²SCAN": 0.02, "HISS": 0.0, "r²SCAN": 0.0}, "Marcus's_barrier_eV": {"HSE06": 0.0, "DD-r²SCAN": 0.02, "HISS": 0.0, "r²SCAN": 0.0}, "emitted_light_eV": {"DD-r²SCAN": 0.07}, "absorbed_light_that_frees_the_carrier_eV": {"HSE06": 0.17, "DD-r²SCAN": 0.22, "HISS": 0.24, "r²SCAN": 0.09}, "direct_multiphonon_cross_section_at_300_K_cm²": {"HSE06": 5.6e-14, "DD-r²SCAN": 3.9e-14, "HISS": 6.1e-14, "r²SCAN": 2.4e-14}, "its_range_among_the_hybrids_in_decades": 0.2, "in_HSE06": {"coupling_eV_per_u½Å": 0.027, "coupling_taken_at": "As_Ga–Cu_Ga(+1)", "Sommerfeld_factor_at_300_K": 1.0, "coefficient_at_300_K_cm³_per_s": 8.6e-07, "cross_section_cm²": {"150 K": 1e-13, "450 K": 3.8e-14}, "its_activation_energy_near_300_K_eV": -0.02}}, "agreement_between_methods": {"the_level_lies": {"in the gap's lower half": "HSE06, DD-r²SCAN, HISS and r²SCAN"}, "the_lower_barrier_on_the_curves_is": {"the hole's": "HSE06, DD-r²SCAN, HISS and r²SCAN"}, "the_electron's_capture_is": {"inverted": "HSE06, DD-r²SCAN, HISS and r²SCAN"}, "the_hole's_capture_is": {"inverted": "HSE06, DD-r²SCAN and HISS", "not inverted": "r²SCAN"}, "range_of_λ_among_the_hybrids_as_percent_of_its_mean": 39}, "atoms_in_HSE06": {"orbital_that_takes_the_carrier": "By Löwdin's projections at x = 0.5 and one k-point, which can make like atoms differ, it has 15% on As5 (mostly p), 15% on As4 (mostly p) and 12% on Cu1 (mostly d), and 23% on the half of the atoms that is furthest from the defect.", "bonds_and_near_distances_that_change_most_Å_from_+1_to_0": ["Ga2–As5 2.460 → 2.416", "Ga1–As4 2.460 → 2.416", "Ga2–As10 2.473 → 2.454", "Ga1–As9 2.473 → 2.454", "As10–Ga4 2.462 → 2.444", "As9–Ga3 2.462 → 2.444"], "columns": "atom | place at x = 0, in Å from the defect's middle | move to x = 1, in Å | moments at x = 0 and 1, in μB | Bader charges likewise", "nearest_atoms": ["As1 | 1.41 0.03 1.41 | -0.01 0.01 -0.01 | 0.00 0.00 | 0.04 0.05", "Cu1 | -1.41 -0.03 -1.41 | 0.00 -0.02 0.00 | 0.18 0.00 | 0.21 0.17", "As2 | -0.06 1.36 -0.06 | -0.02 -0.01 -0.02 | 0.02 0.00 | -0.41 -0.39", "As3 | -2.77 1.36 -2.77 | 0.01 0.00 0.01 | 0.02 0.00 | -0.72 -0.70", "As4 | -2.79 -1.44 -0.08 | -0.03 0.06 0.02 | 0.14 0.00 | -0.67 -0.72", "As5 | -0.08 -1.44 -2.79 | 0.02 0.06 -0.03 | 0.14 0.00 | -0.67 -0.72", "As6 | 2.87 1.40 2.87 | 0.00 0.00 0.00 | 0.00 0.00 | -0.53 -0.55", "As7 | 2.83 -1.44 0.01 | -0.01 0.00 -0.01 | 0.00 0.00 | -0.52 -0.53", "As8 | 0.01 -1.44 2.83 | -0.01 0.00 -0.01 | 0.00 0.00 | -0.52 -0.53", "Ga1 | -4.21 -0.04 1.36 | -0.03 -0.04 0.03 | 0.02 0.00 | 0.81 0.81", "Ga2 | 1.36 -0.04 -4.21 | 0.03 -0.04 -0.03 | 0.02 0.00 | 0.81 0.81", "As9 | -5.64 -1.44 2.82 | -0.03 0.00 0.03 | 0.04 0.00 | -0.80 -0.82", "As10 | 2.82 -1.44 -5.64 | 0.03 0.00 -0.03 | 0.04 0.00 | -0.80 -0.82", "Ga3 | -7.06 -0.02 4.25 | -0.02 -0.01 0.02 | 0.01 0.00 | 0.81 0.82", "Ga4 | 4.25 -0.02 -7.06 | 0.02 -0.01 -0.02 | 0.01 0.00 | 0.81 0.82"]}, "curves_in_HSE06": {"columns": "x | Q in u½Å | the cell's energy in eV above its own minimum, of As_Ga–Cu_Ga(+1) | of As_Ga–Cu_Ga(0). Brackets mark a point that the curve leaves out, as one charge's electrons are changing their state there or before it, and a dash one that wasn't obtained.", "points": ["-6.27 | -11.36 | 2.582 | (3.735)", "-4.56 | -8.26 | 1.391 | 2.267", "-2.99 | -5.41 | 0.601 | 1.192", "-1.48 | -2.69 | 0.147 | 0.469", "0.00 | 0.00 | 0.000 | 0.077", "0.25 | 0.45 | 0.004 | 0.043", "0.50 | 0.91 | 0.016 | 0.019", "0.75 | 1.36 | 0.035 | 0.005", "1.00 | 1.81 | 0.062 | 0.000", "2.35 | 4.25 | (0.285) | 0.140", "3.79 | 6.86 | – | 0.598", "5.27 | 9.56 | – | 1.393", "6.88 | 12.46 | – | 2.586"]}, "repeats": {"HSE06_in_64_sites_at_one_k_point": {"level_above_valence_band_eV": 0.11, "distance_u½Å": 1.63, "relaxation_energies_eV": [0.09, 0.1], "barriers_eV": {"electron": 2.42, "hole": 0.0}}}, "host_crystal": {"primitive_cell_Å": ["2.8340 -2.8341 0.0000", "-2.8340 0.0000 -2.8340", "2.8340 2.8341 0.0000"], "supercell_matrix": [[3, 6, 3], [3, 0, 3], [3, 0, -3]], "nearest_image_Å": 17, "means_over_directions_in_r²SCAN": {"optical_permittivity": 11.67, "static_permittivity": 13.6, "mean_longitudinal_optical_phonon_meV": 36}, "masses_of_one_band_and_valley_in_HSE06": {"electron": {"density_of_states": 0.061, "harmonic_mean": 0.061}, "hole": {"density_of_states": 0.58, "harmonic_mean": 0.13}}}, "notes_on_the_results": {"notes_with_values_in_HSE06_unless_they_name_another_method": ["In r²SCAN part of the carrier's orbital lies far from the defect's middle, so its values may depend on the cell's size.", "In this host bonds that should be equal can come out slightly unequal. "]}, "run_times": ["HSE06 relaxation and search for lower electronic states in our DFT code, 3 runs (216 atoms): 38 to 45 s each on one H100.", "HSE06 in our DFT code: both charges' relaxations, the points of both curves, and the searches for lower electronic states, 2 runs (64 to 216 atoms): 71 to 332 s each on one H100.", "HSE06 relaxation of the perfect supercell, and band edges in the primitive cell, in our DFT code, 2 runs (64 to 216 atoms): 9 to 17 s each on one H200.", "HSE06 electron–phonon couplings with the band edges in our DFT code (216 atoms): 257 s on one H100.", "DD-r²SCAN in our DFT code: both charges' relaxations, the points of both curves, and the searches for lower electronic states (216 atoms): 440 s on one H100.", "DD-r²SCAN relaxation of the perfect supercell, and band edges in the primitive cell, in our DFT code (216 atoms): 23 s on one H100.", "HISS in our DFT code: both charges' relaxations, the points of both curves, and the searches for lower electronic states (216 atoms): 415 s on one H100.", "HISS relaxation of the perfect supercell, and band edges in the primitive cell, in our DFT code (216 atoms): 28 s on one H200.", "r²SCAN in our DFT code: both charges' relaxations, the points of both curves, and the searches for lower electronic states (216 atoms): 3,079 s on 32 vCPUs (Intel Xeon 6975P-C).", "r²SCAN relaxation of the perfect supercell, and band edges in the primitive cell, in our DFT code (216 atoms): 41 s on 32 vCPUs (AMD EPYC)."]}